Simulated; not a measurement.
{"formula": "CrFe2Rh", "space_group": "Pmm2", "property": "magnetic ground state among collinear orders", "method": {"name": "r²SCAN", "program": "dft", "known_error": "On metals of V to Ni other than oxides and halides in our tests, it told rightly whether a magnet has a net moment or is an antiferromagnet in 82 of 96, made strong magnets' net moments 14% too large on average, and gave moments to 13 of 22 that have no magnetic order. Its competing phases and elements may have used any of our builds. Put on one zero, their energies agreed within 0.13 meV per atom in nine of ten, but about one magnetic run in fifty ended in another state."}, "notes": ["The moments are spins alone, and a site's is that within a sphere whose radius is about 0.4 of its atom's shortest bond.", "A label such as Fe1 counts that element's sites, in the structure's order.", "Moments that are too large can reverse the polarisation's sign, as they do in iron.", "r²SCAN puts the magnetic metals Cr, Fe and Co too low in energy beside many of their compounds, so one that has been made can seem unstable, most of all where that element is among its competing phases.", "In our tests r²SCAN made most magnetic metals' net moments too large, a few by over half. A weak moment can be several times too large, and even a large one may not be real."], "caution": "Some of these results are doubtful; see the notes after them.", "values": {"magnetic_order": "ferrimagnetic", "kind_of_order_is_decided_in_this_method": true, "net_moment_μB_per_formula_unit": 3.07, "magnetisation_T": 0.69, "site_moments_μB": {"Cr": -2.78, "Fe1": 3.08, "Fe2": 2.81, "Rh": 0.39}, "spin_polarisation_at_fermi_level_percent": -57, "list_of_orders": [{"order": "the ground state's order (spins opposed in all of the Cr–Fe2 pairs at 2.56 Å, all of the Cr–Fe1 pairs at 2.65 Å and all at 2.79 Å)", "energy_meV_per_magnetic_atom": 0}, {"order": "spins opposed in all of the Cr–Fe2 pairs at 2.56 Å, all of the Cr–Fe1 pairs at 2.65 Å and none at 2.79 Å", "energy_meV_per_magnetic_atom": 66}, {"order": "spins opposed in half of the Cr–Fe2 pairs at 2.56 Å, all of the Cr–Fe1 pairs at 2.65 Å and all at 2.79 Å", "energy_meV_per_magnetic_atom": 126}]}, "structure": {"cell": {"a": 2.79, "b": 3.395, "c": 5.444}, "sites": [["Cr", "1a", 0, 0, 0], ["Fe", "1a", 0, 0, 0.4868], ["Fe", "1d", 0.5, 0.5, 0.2426], ["Rh", "1d", 0.5, 0.5, 0.7371]], "relaxed_in": "r²SCAN", "starting_structure": "a calculated one from the Alexandria database"}, "ground_state": {"method": "r²SCAN", "program": "dft", "energy_above_hull_meV_per_atom": 167}, "notes_on_the_results": {"notes": ["By their coarse meshes of k-points, the list's energies can be several meV off.", "The polarisation is averaged over about 0.1 eV, and is negative since it favours the minority spin.", "Spins are opposed in all of the Cr–Fe2 pairs at 2.56 Å and in none of the Fe1–Fe2 pairs at 2.57 Å.", "This is the lowest state found from 22 collinear starts. The list's distances and energies, per Cr or Fe atom, are from rougher runs with fewer k-points, on the structure relaxed from parallel spins. Some spins of a parallel start turned over by themselves, so there is no relaxed parallel state to compare with. The list leaves out further states, from +161 up."]}}